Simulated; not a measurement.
{"formula": "Ba4GdSbO8", "space_group": "Cmmm", "property": "magnetocrystalline anisotropy and orbital moments", "method": {"name": "r²SCAN with spin–orbit coupling, in the projected form, by second variation, and then self-consistently", "program": "dft", "known_error": "On insulators of Gd and Eu in our tests, the results that passed our checks missed the measured anisotropy by up to 0.4 meV for each such atom. r²SCAN has no unique form for spins that can tilt. On 60 random magnets with small cells, in the DFT code but with older PAW data and coarser k-meshes, the spin–orbit part in its multicollinear form, which we trust less, differed from the projected form's by a median of 21%, and had the other sign for 6."}, "notes": ["These values belong to the calculated collinear order, which may well not be the real one, and another order would have others.", "A half-filled f shell has next to no orbital moment, so its own anisotropy is small. In our tests on gadolinium and on compounds of it and of europium, the results that passed our checks missed the measured anisotropy by up to 0.4 meV for each such atom in insulators, in r²SCAN, and by up to 1.8 in metals, in PBEsol.", "The anisotropy is for 0 K, and includes the dipolar energy. We haven't tested the orbital moments against measurements.", "The remaining notes are on the crystal's structure and ground state.", "The gap in r²SCAN is typically 20 to 30% too narrow, by our tests.", "r²SCAN can choose the wrong magnetic order, or give one to a crystal that really has none."], "caution": "Some of these results are doubtful; see the notes after them.", "values": {"anisotropy_constant_MJ_per_m3": 0.0003, "anisotropy_energy_meV_per_magnetic_atom": 0.0004, "hard_axis": "b", "direction_is_clear_of_the_known_error": false, "spin_magnetisation_T": 0.34, "orbital_moments_μB": {"spins along c": {"Gd": 0.018}, "spins along a": {"Gd": 0.019}}}, "structure": {"cell": {"a": 5.972, "b": 13.518, "c": 6.008}, "sites": [["Ba", "4i", 0, 0.3533, 0], ["Ba", "4j", 0, 0.1486, 0.5], ["Gd", "2a", 0, 0, 0], ["Sb", "2c", 0.5, 0, 0.5], ["O", "4i", 0, 0.1681, 0], ["O", "4j", 0, 0.3493, 0.5], ["O", "8o", 0.2633, 0, 0.2693]], "relaxed_in": "r²SCAN", "starting_structure": "a guess, made by putting other elements into another crystal's structure, and relaxing or resizing it with learned potentials"}, "ground_state": {"method": "r²SCAN", "program": "dft", "energy_above_hull_meV_per_atom": 0, "magnetic_order": "ferromagnetic", "kind_of_order_is_decided_in_this_method": false}, "notes_on_the_results": {"notes": ["Spin–orbit coupling is added to the collinear state by second variation, and then self-consistently. In r²SCAN the spin moments within atomic spheres are Gd 6.82 μB. Without spin–orbit coupling, and on a rough k-mesh, the gap is about 3.4 eV. With the coupling, the narrowest in the self-consistent runs is 3.32 eV.", "The easiest direction comes out as c. Spins along a cost 0.0004 meV per magnetic atom more, and along b, the hardest, 0.1381. The barrier between the first two is K = 0.0003 MJ/m³. K is less than semilocal functionals can miss by for half-filled f shells, so which direction is easier isn't settled.", "In meV per magnetic atom, the energy along a less that along c is made of +0.0014 from spin–orbit coupling in second variation, +0.0010 from making it self-consistent and −0.0019 from the dipolar fields between the atoms (without a sample's shape). Half the change in each element's spin–orbit energy is Ba +0.0051, Gd −0.0007, Sb +0.0008, O −0.0004. That splits what two elements cause together equally between them, and would add up to the first part if second order were exact. Here the shares add up to +0.0047, which is far from it, so they are at best a rough guide to which element causes the anisotropy.", "Orbital moments are means over a site's atoms, projected on orthogonalised (Löwdin) atomic orbitals, in second variation, and positive where parallel to the atom's spin.", "The anisotropy field 2|K|/M would be 0.0021 T and the hardness 0.06, but no field, magnetic hardness or energy product is given as a value, since K's sign isn't settled.", "The dipolar part is summed over the spin density of the run without spin–orbit coupling. It leaves out each atom's field on itself, taking an atom to be all the points that lie nearest to it. With touching spheres as the atoms, it would be −0.0024 meV per magnetic atom, in place of −0.0019.", "In its projected form, r²SCAN sees the spin density only along the direction that is being tested, so a tilt of the spins away from that direction has no exchange field.", "The finest k-mesh has 288 points, with a smearing of 0.05 eV. The directions are compared by their free energies at that smearing. The PAW data and the cutoff, of 594 eV, are the defaults of the DFT code.", "The remaining notes are on the crystal's structure and ground state.", "The magnetic order is undecided, since the lowest states are too close to rank with confidence.", "The gap depends on the order: in r²SCAN and on the same k-points, another state, with opposed spins and no net moment, has a gap that is 0.05 eV wider."]}, "run_times": {"this_property": ["r²SCAN single point (14 atoms, 36 k-points, spin-polarised): 28 s on 8 vCPUs (Intel Xeon).", "NumPy and SciPy, dipolar sum over the spin density: 15 s on 8 vCPUs (Intel Xeon).", "r²SCAN single point with force-theorem magnetic anisotropy, continued from the converged state, 2 runs (14 atoms, 36 k-points, spin-polarised): 69 s and 3.2 min (288-point k-mesh for the non-self-consistent bands) on 8 vCPUs (Intel Xeon).", "r²SCAN+SOC single point, 3 runs (14 atoms, 288 k-points, non-collinear): 3.4 to 4.1 min each on 8 vCPUs (Intel Xeon), summing to 11 min.", "Together these used 2.2 vCPU-hours."]}}